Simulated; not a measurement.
{"formula": "K2AmF6", "space_group": "Immm", "property": "electric field gradients and quadrupole couplings", "method": {"name": "r²SCAN", "program": "dft", "known_error": "In our tests on 74 crystals, none a known magnet or with a U, 83 quadrupole couplings lay typically 10% from the measured ones, but small ones can be far off, and in four salts with nearly degenerate d orbitals Fe's Mössbauer splittings were mostly 1.6 to 3 times too large."}, "notes": ["The gradients are for atoms at rest. Vzz is the tensor's principal value of largest size. A coupling is the size of eQVzz/h, for the isotope's tabulated quadrupole moment Q (Stone, IAEA, INDC(NDS)-0833, 2021). A site's number counts its element's sites in the structure's order.", "Spin–orbit coupling is left out, which can move the gradients at and beside Am. In our tests it moved some heavy elements' by next to nothing, and Bi's in Bi₂Se₃ by over half.", "The gradients are those of the magnetic state, whose order, uneven filling of the orbitals or slight distortion can give a site a gradient or an asymmetry that the structure's symmetry forbids. Where it makes a site's atoms differ, the largest is given. An NQR line leaves out the hyperfine field of that order, which would split it.", "The remaining notes are on the crystal's structure and ground state.", "Nearly all the compounds of Am from which the hull is built are copies of like elements' compounds, so a missing competing phase is likelier than usual.", "A partly filled 5f shell has several states in r²SCAN, and a calculation can end in one that is up to 0.1 eV per atom above the lowest, with another gap and another ranking of the magnetic orders. In our tests against measurement, r²SCAN bound trivalent americium too weakly, by about 0.8 eV for each Am atom, and tetravalent by 0.4. So it can make americium divalent where it really isn't.", "r²SCAN puts the filled 5f levels of americium too high and the empty ones too low, so the real gap may be much wider than r²SCAN's, as it was by 1.5 to 2 eV in our tests of three dioxides.", "With spin–orbit coupling a gap in r²SCAN is usually too narrow, so it needn't be nearer the real one than the gap without.", "r²SCAN can choose the wrong magnetic order, or give one to a crystal that really has none."], "caution": "The crystal's structure or ground state is in some doubt; see the notes after the results.", "structure": {"cell": {"a": 4.078, "b": 6.087, "c": 12.131}, "sites": [["K", "4i", 0, 0, 0.3345], ["Am", "2a", 0, 0, 0], ["F", "4h", 0, 0.2981, 0.5], ["F", "8l", 0, 0.2218, 0.1398]], "relaxed_in": "r²SCAN", "starting_structure": "a guess, made by putting other elements into another crystal's structure, with its cell estimated from like compounds, by learned potentials and a fit to DFT's volumes"}, "values": {"sites": {"K": {"Vzz_1e21_V_per_m2": -0.93, "asymmetry": 0.03, "Vzz_axis": "along b", "isotope": "39K", "quadrupole_coupling_size_MHz": 1.35, "highest_NQR_line_MHz": 0.675}, "Am": {"Vzz_1e21_V_per_m2": null}, "F1": {"Vzz_1e21_V_per_m2": 4.35, "asymmetry": 0.47}, "F2": {"Vzz_1e21_V_per_m2": 6.71, "asymmetry": 0.17}}}, "ground_state": {"method": "r²SCAN", "program": "dft", "energy_above_hull_meV_per_atom": 0, "magnetic_order": "antiferromagnetic"}, "notes_on_the_results": {"notes": ["In 10²¹ V/m², Vzz comes out as +30.6 (asymmetry 0.03) at Am. That isn't given as a value, since the f shell may be partly filled, and this calculation can't be relied on for which of its orbitals are filled.", "The remaining notes are on the crystal's structure and ground state.", "The ground state's moments on americium are the spins alone, without the orbital moments that spin–orbit coupling brings. The real moments on americium, and their order, may be quite different, or they may vanish."]}, "run_times": {"this_property": ["r²SCAN single point with electric field gradients (18 atoms, 144 k-points, spin-polarised): 40 s on 16 vCPUs (Intel Xeon)."]}}